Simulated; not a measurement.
{"formula": "Hf5Te4", "space_group": "I4/m", "property": "dilute substitutional solute", "of": {"solute": "Mn"}, "method": {"name": "r²SCAN supercell, relaxed in a fixed cell and corrected for its strain", "program": "dft", "known_error": "In pure non-magnetic metals, plain r²SCAN missed 22 measured heats of solution by 0.13 eV on average and up to 0.5, 32 changes of volume by 0.6 Å³ and up to 3.8, with transition metals' the worst, and 18 bindings with a vacancy by 0.07 eV and up to 0.2, and all three heats at saturation were 0.3 to 0.7 eV too high; no compound was checked."}, "notes": ["One atom of Mn took the place of one of Hf or Te in a supercell of 54 atoms that repeats every 10.7 Å, and the atoms were relaxed in the fixed cell. Each of three unlike sites was calculated.", "An element's sites are numbered in the order in which the structure lists them.", "The values leave out spin–orbit coupling."], "values": {"replaces": "Hf", "site": ["Hf", "2a", 0, 0, 0], "heat_of_solution_from_its_element_eV": 0.56, "chemical_potential_of_the_replaced_atom_for_that_heat_from_its_element_eV": -0.25, "heat_of_solution_at_saturation_eV": 0.72, "change_of_volume_Å3_per_solute_atom": -5.3, "solute_moment_μB": 3.7}, "structure": {"cell": {"a": 10.708, "c": 3.802}, "sites": [["Hf", "2a", 0, 0, 0], ["Hf", "8h", 0.3106, 0.3691, 0], ["Te", "8h", 0.0524, 0.2836, 0]], "relaxed_in": "r²SCAN", "starting_structure": "a calculated one from the Materials Project"}, "ground_state": {"method": "r²SCAN", "program": "dft", "energy_above_hull_meV_per_atom": 27, "magnetic_order": "none"}, "notes_on_the_results": {"notes": ["Its heat of solution on Hf1 is 0.56 eV, counted from antiferromagnetic δ-Mn (space group Im-3m, lower in r²SCAN than its usual form). By these energies the host lies above a mixture of other phases, and so can't grow in equilibrium. The conditions that those would set stand in for its growth, with a chemical potential, counted from the element at 0 K, of −0.25 eV for Hf. The heat would be 0.79 eV on Hf2 and 1.81 eV on Te. At saturation the heat on Hf1 is 0.72 eV, with chemical potentials, counted from the elements at 0 K, of −0.16 eV for Mn and −0.25 eV for Hf, in equilibrium with solid Hf₃Te₂ from the Materials Project, solid HfTe₂ from the Materials Project and solid HfMn₂ from the Materials Project. The higher the heat at saturation, the less dissolves. The host lies 27 meV per atom above its competing phases of other formulas, and is taken as level with them for the chemical potentials, which is a convention: setting them by the host and some of those phases could move a heat by many times that much.", "With the Mn on Hf1, relaxing moves the nearest atoms: 4 Te by 0.05 Å outwards; 8 Hf by 0.06 Å inwards. The Mn stays on the site, and as nearest neighbours has 8 Hf at 3.05 Å and 4 Te at 3.14 Å. By the cell's stress and the host's bulk modulus, each atom of Mn would shrink the crystal by 5.3 Å³, or 22% of a mean atom's volume. The Mn has a moment of 3.68 μB. A real solute's may fluctuate or be screened, which this calculation can't show, and its size and heat depend on it. The cell has a net moment of 2.39 μB, along the solute's.", "On Hf2 the Mn would change the volume by −0.7 Å³, has a moment of 3.99 μB, and has 5 Te at 2.85 to 2.95 Å and 6 Hf at 3.04 to 3.57 Å. On Te it would change the volume by −4.1 Å³, has a moment of 3.98 μB, and has 6 Hf at 2.79 to 3.04 Å.", "No site between the atoms was calculated. Each cell was relaxed again after the Mn had been pushed 0.3 Å off its place, so that no symmetry could hold it. That gained no more than 0.02 eV. A lower form may still have been missed. Zero-point motion and the entropy of vibrations are left out."]}, "run_times": {"this_property": ["Choice of a supercell: 3 s on 16 vCPUs (AMD EPYC).", "r²SCAN single point (9 atoms, 648 k-points): 7 s on 16 vCPUs (AMD EPYC).", "r²SCAN single point, 8 runs: from 13 s (9 atoms, 648 k-points) to 14 min (54 atoms, 108 k-points, spin-polarised) on 16 vCPUs (AMD EPYC), summing to 40 min.", "r²SCAN relaxation in a fixed cell, 12 runs (54 atoms, 3×3×3 k-mesh): from 46 s (4 steps) to 12 min (spin-polarised, 7 steps) on 16 vCPUs (AMD EPYC), summing to 62 min.", "Together these used 27 vCPU-hours.", "Its runs, timed or not, include those on the perfect crystal, but not any shared ones behind its elements' energies and its competing phases."]}}